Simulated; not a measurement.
{"formula": "Ba2Se3S", "space_group": "P1", "property": "lattice thermal conductivity", "of": {"temperature_K": 600}, "method": {"name": "the phonons' Boltzmann equation with three-phonon, four-phonon and isotope scattering, and wave-like tunnelling between branches, on forces from r²SCAN+rVV10", "program": "The DFT code, phono3py 4.13 and FourPhonon 1.3, with our own scripts for the force constants", "known_error": "In our tests near 300 K, some in PBEsol, crystals that were too anharmonic for this method or had imaginary modes came out at 0.3 to 4 times the measured value."}, "notes": ["Se and S are ordered here on sites with like surroundings, over which a real sample may mix them at random. The conductivity is the ordered model's. Scattering by disorder is left out, so the disordered alloy's may be several times lower, above all where it mixes unlike masses.", "An element's sites are numbered in the order in which the structure lists them.", "Wavevectors q are in the reciprocal axes of the conventional cell.", "The remaining notes are on the crystal's structure and ground state.", "The gap in r²SCAN+rVV10 is typically 20 to 30% too narrow, by our tests."], "caution": "Some of these results are doubtful; see the notes after them.", "values": {"conductivity_W_per_m_K": null}, "structure": {"cell": {"a": 4.877, "b": 5.402, "c": 8.501, "alpha": 85.95, "beta": 73.9, "gamma": 63.67}, "sites": [["Ba", "1a", 0, 0, 0], ["Ba", "1a", 0.2397, 0.4988, 0.4918], ["Se", "1a", 0.6194, 0.0321, 0.7171], ["Se", "1a", 0.6194, 0.4638, 0.7746], ["Se", "1a", 0.839, 0.5493, 0.2227], ["S", "1a", 0.3908, 0.9561, 0.2679]], "relaxed_in": "r²SCAN+rVV10", "starting_structure": "a calculated one from the Open Quantum Materials Database"}, "ground_state": {"method": "r²SCAN+rVV10", "program": "dft", "energy_above_hull_meV_per_atom": 24, "magnetic_order": "none"}, "notes_on_the_results": {"notes": ["The conductivity isn't settled, since in displacements as large as thermal motion's at 600 K the cubic forces are 36.2% of the harmonic ones, and we trust force constants of the lattice at rest only up to 30%. Its phonons' widths are on average 6.9% of their frequencies. The fitted force constants give no imaginary phonon.", "The solution itself came to 0.88 W/(m K), as a mean over directions. That and the figures below may be far off, and count as no values. In our tests, crystals that were too anharmonic mostly came out at 0.4 to 0.9 times their measured conductivities, but CuI at 4 times. The force constants were fitted to the forces in 296 randomly displaced supercells, with Born charges found by perturbation theory with r²SCAN.", "By direction, the solution came to 0.86 W/(m K) along a, 0.81 along b and 0.94 along c, and its principal values are 0.76, 0.85 and 1.02. The lowest lies 24° from b.", "The heat capacity is 1.28 MJ/(m³ K). In displacements as large as classical thermal motion's, the cubic forces are 36% of the harmonic ones. The strongest bonds set that figure, which says little of a loosely held atom. Over all the modes, most of which carry little heat, the phonons' widths are on average 6.9% of their frequencies, and would be 4.6% without four-phonon scattering. Four-phonon collisions make 18% of the scattering of those that carry the heat.", "Half of the heat is carried by phonons below 33 cm⁻¹, and nine tenths below 78, in a spectrum that reaches 369 and whose widest gap runs from 254 to 350. Half is carried by free paths of over 8.5 nm, in modes that hold 1.7% of the heat capacity. Half is carried by phonons that are faster than 1.7 km/s, and half by those that live longer than 4.4 ps. These medians follow whichever modes still carry the heat, so more scattering can raise them.", "By frequency, 26% of the heat is carried below 20 cm⁻¹, and from there, in steps of 10 cm⁻¹, the shares are 18, 17, 14, 8, 5, 3, 3 and 2%, with 5% above 100. By branch, counted from the lowest at each wavevector, the first 6 carry 25, 25, 31, 5, 4 and 3%, and the other 12 together 8%.", "These are the 8 modes with the largest shares of the heat on this mesh of 2,025 wavevectors, each with its number of equivalent wavevectors, its frequency, speed and lifetime, and their joint share: branch 3 at q = (0, 0, 1/9), ×2, 16 cm⁻¹, 3.4 km/s, 47 ps, 2.8%; branch 3 at q = (1/15, 0, 0), ×2, 17 cm⁻¹, 3.2 km/s, 28 ps, 1.5%; branch 3 at q = (0, 1/15, 0), ×2, 17 cm⁻¹, 3.7 km/s, 21 ps, 1.5%; branch 3 at q = (1/15, 1/15, 0), ×2, 18 cm⁻¹, 3.4 km/s, 19 ps, 1.2%; branch 3 at q = (0, 1/15, −1/9), ×2, 21 cm⁻¹, 3.3 km/s, 20 ps, 1.0%; branch 3 at q = (1/15, 1/15, 1/9), ×2, 20 cm⁻¹, 3.4 km/s, 16 ps, 0.9%; branch 3 at q = (1/15, 0, 1/9), ×2, 22 cm⁻¹, 3.6 km/s, 13 ps, 0.9%; branch 3 at q = (0, 1/15, 1/9), ×2, 21 cm⁻¹, 3.1 km/s, 17 ps, 0.7%. The modes nearest Γ also stand for the longer waves that the mesh misses, so their shares, and those of the lowest frequencies, depend on the mesh. The four-phonon rates are sampled at random, so the lifetime and share of a mode that is scattered mostly that way can be far off.", "It would be 24% higher without four-phonon scattering, the same with one isotope of each element, and 1% lower by relaxation times, which treat every collision as resisting the flow. Tunnelling between modes gives 17% of it, or 0.15 W/(m K), which is left out of the shares of the heat above. Our own correction for the longest sound waves, which phono3py's mesh samples poorly, gives 8% of the conductivity. In grains of 100 nm, whose walls scatter every phonon, it is 0.76 W/(m K), or 86% as much. That includes 0.15 W/(m K) of tunnelling, which was calculated again with the walls' scattering added to the modes' widths. Of the heat in those grains, tunnelling aside, half is carried below 37 cm⁻¹ and nine tenths below 84, and the lowest three branches carry 77%. With tunnelling, the conductivity within such a grain is 0.75 W/(m K) along a, 0.70 along b and 0.81 along c. Tunnelling isn't calculated again for the mean values without four-phonon scattering and with one isotope of each element, but is held at 0.15 W/(m K).", "By the fitted force constants, the lowest optical mode at Γ is 55 cm⁻¹, moving the atoms mostly along b, with 66% of its kinetic energy on Se (23% on Se3 and 22% on Se2) and 27% on Ba (22% on Ba1); and the lowest mode of the waves that double the cell, at q = (0, 0, 1/2), is 25 cm⁻¹, moving the atoms mostly along b, with 62% of its kinetic energy on Ba (33% on Ba2 and 28% on Ba1) and 29% on Se (19% on Se3). Under 40 cm⁻¹ the fit can be off by tens of cm⁻¹, and can hide a weak instability. A mode can be low because its atoms are heavy, so these shares needn't show which atom is held most loosely.", "At 600 K its phonons are strongly damped. Heat then also shifts their frequencies, which is left out, and can change the value by a third or more.", "A separate calculation of its harmonic spectrum, by frozen waves, found no imaginary mode at its own wavevectors."]}, "run_times": {"this_property": ["Drawing of randomly displaced supercells: 2 s on 4 vCPUs (Intel Xeon).", "r²SCAN+rVV10 single point, 90 runs: from 6 s (30 atoms, 2×2×2 k-mesh) to 18 s (30 atoms, 3×3×3 k-mesh) on 16 vCPUs (AMD EPYC), summing to 13 min.", "r²SCAN+rVV10 single point, 210 runs: from 9 s (18 atoms, 2×2×2 k-mesh) to 22 s (30 atoms, 6 k-points) on 4 vCPUs (AMD EPYC), summing to 57 min.", "r²SCAN DFPT permittivity and Born charges with their ground state (6 atoms, 140 k-points, 432-point k-mesh for the density and further k-points of its own for the field's response): 2.1 min on 16 vCPUs (AMD EPYC).", "phono3py and FourPhonon, phonon Boltzmann transport with three-phonon scattering and randomly sampled four-phonon processes, after a fit of force constants to given forces (6 atoms, 2,025 three-phonon q-points): 11 min on 16 vCPUs (AMD EPYC).", "Together these used 11 vCPU-hours."]}}